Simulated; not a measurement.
{"formula": "WCo8", "space_group": "I4/mmm", "property": "Bader charges", "method": {"name": "r²SCAN, with Bader's analysis of the density", "program": "our DFT code", "known_error": "In our tests on over 100 crystals, our DFT code's and VASP's mean charges of an element differed by 0.01 e in the median, and by about 0.3 e at most, in perchlorates, where our DFT code's match a calculation with all the electrons."}, "notes": ["A Bader charge is not an oxidation state: in a salt it's usually smaller, and in an alloy it also counts how the atoms share the space.", "Our own script averages the atoms' charges, and gives any maximum of the density on a bond between two like atoms of a non-metal or metalloid to those atoms.", "Electrons between the atoms, as in an electride, count as an atom's unless the density has a maximum there.", "The values leave out spin–orbit coupling.", "The remaining notes are on the crystal's structure and ground state.", "r²SCAN puts the magnetic metals Cr, Fe and Co too low in energy beside many of their compounds, so one that has been made can seem unstable, most of all where that element is among its competing phases.", "r²SCAN can give a metal moments that are too large, or that the real one lacks, and can choose the wrong order."], "structure": {"cell": {"a": 7.55, "c": 3.564}, "sites": [["W", "2a", 0, 0, 0], ["Co", "8h", 0.3292, 0.3292, 0], ["Co", "8i", 0.3384, 0, 0]], "relaxed_in": "r²SCAN", "starting_structure": "a calculated one from the Alexandria database"}, "values": {"mean_charges_e": {"W": 0.56, "Co": -0.07}, "mean_basin_volumes_Å3": {"W": 14.0, "Co": 10.9}}, "ground_state": {"method": "r²SCAN", "program": "our DFT code", "energy_above_hull_meV_per_atom": 148, "magnetic_order": "ferromagnetic"}, "run_times": {"this_property": ["Our DFT code, r²SCAN single point with Bader charges (9 atoms, 1,029 k-points, spin-polarised): 5.2 min on 4 vCPUs (Intel Xeon)."]}}